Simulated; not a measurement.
{"series": "GaN with 4 X on cation sites, in a cell of 48 formula units, as a film at -2% strain", "what_changes": "the element X", "about": "These values are gathered from the members' own records, and the series may have further members that aren't given here. A pair of members is compared in the methods that have both. The methods disagree on it if two put it in opposite orders, each by more than any stated margin, and it's otherwise too close to tell if one is within that margin. Signs are counted likewise. A percentage is null where the mean size is within the margin. Agreement between methods doesn't show that they're right.", "quantities": [{"quantity": "the wurtzite phase's gap, in eV", "methods_and_checks": ["DFT, from structures that the learned potential PET-MAD proposed. Each semilocal functional has its own relaxations, and any other method is a single point on those of r²SCAN+rVV10. A film is a bulk cell, strained from its own composition's stress-free wurtzite phase. The gap counts a defect's level. The nearest checks against measurements follow. The HSE06 gap, against AlScN, AlBN, AlYN and ZnMgO films: 12% off on 13 values (mark 10%); the changes are 39% off; 7 of 8 go the right way. This missed our marks."], "members": [{"member": "Sc", "r²SCAN+rVV10": 2.65, "r²SCAN": 2.65, "PBEsol": 2.17, "LDA": 2.4, "HSE06": 3.54}, {"member": "B", "r²SCAN+rVV10": 2.64, "r²SCAN": 2.64, "PBEsol": 2.16, "LDA": 2.39, "HSE06": 3.57}, {"member": "Y", "r²SCAN+rVV10": 2.45, "r²SCAN": 2.45, "PBEsol": 1.98, "LDA": 2.2, "HSE06": 3.33}, {"member": "Gd", "r²SCAN+rVV10": 2.4, "r²SCAN": 2.4, "PBEsol": 1.93, "LDA": 2.14, "HSE06": 3.29}, {"member": "La", "r²SCAN+rVV10": 1.95, "r²SCAN": 1.95, "PBEsol": 1.49, "LDA": 1.67, "HSE06": 2.87}, {"member": "Lu", "r²SCAN+rVV10": 2.51, "r²SCAN": 2.5, "PBEsol": 2.03, "LDA": 2.26, "HSE06": 3.39}, {"member": "In", "r²SCAN+rVV10": 2.1, "r²SCAN": 2.1, "PBEsol": 1.64, "LDA": 1.85, "HSE06": 3.0}], "agreement": {"margin": 0.03, "all methods": {"on_each_member's_sign": {"agree": 7, "disagree": 0}, "on_each_pair's_order": {"agree": 20, "disagree": 0, "too_close_to_tell": 1}}, "r²SCAN against r²SCAN+rVV10": {"on_each_member's_sign": {"agree": 7, "disagree": 0}, "on_each_pair's_order": {"agree": 20, "disagree": 0, "too_close_to_tell": 1}, "mean_difference": -0.00143, "mean_absolute_difference_as_percent_of_the_mean_size": 0.1, "mean_absolute_difference_in_changes_between_members_as_percent_of_their_mean_size": 0.9}, "PBEsol against r²SCAN+rVV10": {"on_each_member's_sign": {"agree": 7, "disagree": 0}, "on_each_pair's_order": {"agree": 20, "disagree": 0, "too_close_to_tell": 1}, "mean_difference": -0.471, "mean_absolute_difference_as_percent_of_the_mean_size": 19.8, "mean_absolute_difference_in_changes_between_members_as_percent_of_their_mean_size": 3.3}, "LDA against r²SCAN+rVV10": {"on_each_member's_sign": {"agree": 7, "disagree": 0}, "on_each_pair's_order": {"agree": 20, "disagree": 0, "too_close_to_tell": 1}, "mean_difference": -0.256, "mean_absolute_difference_as_percent_of_the_mean_size": 10.7, "mean_absolute_difference_in_changes_between_members_as_percent_of_their_mean_size": 3.3}, "HSE06 against r²SCAN+rVV10": {"on_each_member's_sign": {"agree": 7, "disagree": 0}, "on_each_pair's_order": {"agree": 20, "disagree": 0, "too_close_to_tell": 1}, "mean_difference": 0.899, "mean_absolute_difference_as_percent_of_the_mean_size": 37.7, "mean_absolute_difference_in_changes_between_members_as_percent_of_their_mean_size": 7.3}}}, {"quantity": "the barrier to uniform reversal by the layered hexagonal structure, in meV per formula unit", "methods_and_checks": ["DFT, from structures that the learned potential PET-MAD proposed. Each semilocal functional has its own relaxations, and any other method is a single point on those of r²SCAN+rVV10. A film is a bulk cell, strained from its own composition's stress-free wurtzite phase. A barrier is its top over the starting state, so it leaves out the larger climb from any lower structure on the way. Barriers have no measured values. The nearest checks against measurements follow, for r²SCAN+rVV10. The steepest slope of a uniform reversal's energy against its polarisation, in stress-free cells, against alloy films' coercive fields: 4.0 times as large on 9 values (mark 50%). This missed our marks. In clamped AlScN it's 6 times. Films switch by nuclei and moving walls. That slope's relative changes, against those of coercive fields: the changes are 39% off; 12 of 14 go the right way. This met our marks."], "members": [{"member": "Sc", "r²SCAN+rVV10": 624.9, "r²SCAN": 603.8, "PBEsol": 591.1, "LDA": 623.2, "HSE06": 613.3}, {"member": "B", "r²SCAN+rVV10": 555.7, "r²SCAN": 526.1, "PBEsol": 531.5, "LDA": 569.5, "HSE06": 530.3}, {"member": "Y", "r²SCAN+rVV10": 594.6, "r²SCAN": 572.6, "PBEsol": 560.9, "LDA": 593.8, "HSE06": 579.3}, {"member": "Gd", "r²SCAN+rVV10": 594.7, "r²SCAN": 571.2, "PBEsol": 560.4, "LDA": 593.8, "HSE06": 576.9}, {"member": "La", "r²SCAN+rVV10": 552.6, "r²SCAN": 526.8, "PBEsol": 522.4, "LDA": 553.0, "HSE06": 533.6}, {"member": "Lu", "r²SCAN+rVV10": 614.2, "r²SCAN": 591.3, "PBEsol": 579.8, "LDA": 614.5, "HSE06": 596.7}, {"member": "In", "r²SCAN+rVV10": 666.5, "r²SCAN": 642.6, "PBEsol": 629.2, "LDA": 666.0, "HSE06": 652.0}], "agreement": {"margin": 2.0, "all methods": {"on_each_member's_sign": {"agree": 7, "disagree": 0}, "on_each_pair's_order": {"agree": 19, "disagree": 1, "too_close_to_tell": 1}}, "r²SCAN against r²SCAN+rVV10": {"on_each_member's_sign": {"agree": 7, "disagree": 0}, "on_each_pair's_order": {"agree": 19, "disagree": 0, "too_close_to_tell": 2}, "mean_difference": -24.1, "mean_absolute_difference_as_percent_of_the_mean_size": 4.0, "mean_absolute_difference_in_changes_between_members_as_percent_of_their_mean_size": 6.8}, "PBEsol against r²SCAN+rVV10": {"on_each_member's_sign": {"agree": 7, "disagree": 0}, "on_each_pair's_order": {"agree": 20, "disagree": 0, "too_close_to_tell": 1}, "mean_difference": -32.6, "mean_absolute_difference_as_percent_of_the_mean_size": 5.4, "mean_absolute_difference_in_changes_between_members_as_percent_of_their_mean_size": 9.7}, "LDA against r²SCAN+rVV10": {"on_each_member's_sign": {"agree": 7, "disagree": 0}, "on_each_pair's_order": {"agree": 20, "disagree": 0, "too_close_to_tell": 1}, "mean_difference": 1.51, "mean_absolute_difference_as_percent_of_the_mean_size": 0.4, "mean_absolute_difference_in_changes_between_members_as_percent_of_their_mean_size": 10.0}, "HSE06 against r²SCAN+rVV10": {"on_each_member's_sign": {"agree": 7, "disagree": 0}, "on_each_pair's_order": {"agree": 19, "disagree": 1, "too_close_to_tell": 1}, "mean_difference": -17.3, "mean_absolute_difference_as_percent_of_the_mean_size": 2.9, "mean_absolute_difference_in_changes_between_members_as_percent_of_their_mean_size": 10.6}}}, {"quantity": "the barrier on the lowest free path found, in meV per formula unit", "methods_and_checks": ["DFT, from structures that the learned potential PET-MAD proposed. Each semilocal functional has its own relaxations, and any other method is a single point on those of r²SCAN+rVV10. A film is a bulk cell, strained from its own composition's stress-free wurtzite phase. A barrier is its top over the starting state, so it leaves out the larger climb from any lower structure on the way. On a free path the rows of atoms needn't reverse in step, so its barrier depends on the cell's size. The main method is r²SCAN+rVV10. The other methods have only the saddle that is highest in the main one. Barriers have no measured values. The nearest checks against measurements follow, for r²SCAN+rVV10. The steepest slope of a uniform reversal's energy against its polarisation, in stress-free cells, against alloy films' coercive fields: 4.0 times as large on 9 values (mark 50%). This missed our marks. In clamped AlScN it's 6 times. Films switch by nuclei and moving walls. That slope's relative changes, against those of coercive fields: the changes are 39% off; 12 of 14 go the right way. This met our marks."], "members": [{"member": "Sc", "r²SCAN+rVV10": 119.9, "r²SCAN": 112.9, "PBEsol": 111.6, "LDA": 119.5, "HSE06": 110.2}, {"member": "B", "r²SCAN+rVV10": 125.7, "r²SCAN": 117.8, "PBEsol": 120.6, "LDA": 130.2, "HSE06": 115.5}, {"member": "Y", "r²SCAN+rVV10": 107.7, "r²SCAN": 100.4, "PBEsol": 101.1, "LDA": 109.1, "HSE06": 97.1}, {"member": "Gd", "r²SCAN+rVV10": 106.3, "r²SCAN": 98.9, "PBEsol": 99.8, "LDA": 107.8, "HSE06": 95.0}, {"member": "La", "r²SCAN+rVV10": 93.7, "r²SCAN": 87.2, "PBEsol": 87.4, "LDA": 94.0, "HSE06": 84.8}, {"member": "Lu", "r²SCAN+rVV10": 116.5, "r²SCAN": 109.2, "PBEsol": 109.2, "LDA": 117.3, "HSE06": 105.2}, {"member": "In", "r²SCAN+rVV10": 129.8, "r²SCAN": 121.9, "PBEsol": 121.6, "LDA": 130.6, "HSE06": 118.9}], "agreement": {"margin": 2.0, "all methods": {"on_each_member's_sign": {"agree": 7, "disagree": 0}, "on_each_pair's_order": {"agree": 19, "disagree": 0, "too_close_to_tell": 2}}, "r²SCAN against r²SCAN+rVV10": {"on_each_member's_sign": {"agree": 7, "disagree": 0}, "on_each_pair's_order": {"agree": 20, "disagree": 0, "too_close_to_tell": 1}, "mean_difference": -7.33, "mean_absolute_difference_as_percent_of_the_mean_size": 6.4, "mean_absolute_difference_in_changes_between_members_as_percent_of_their_mean_size": 3.8}, "PBEsol against r²SCAN+rVV10": {"on_each_member's_sign": {"agree": 7, "disagree": 0}, "on_each_pair's_order": {"agree": 19, "disagree": 0, "too_close_to_tell": 2}, "mean_difference": -6.9, "mean_absolute_difference_as_percent_of_the_mean_size": 6.0, "mean_absolute_difference_in_changes_between_members_as_percent_of_their_mean_size": 8.9}, "LDA against r²SCAN+rVV10": {"on_each_member's_sign": {"agree": 7, "disagree": 0}, "on_each_pair's_order": {"agree": 19, "disagree": 0, "too_close_to_tell": 2}, "mean_difference": 1.27, "mean_absolute_difference_as_percent_of_the_mean_size": 1.2, "mean_absolute_difference_in_changes_between_members_as_percent_of_their_mean_size": 11.1}, "HSE06 against r²SCAN+rVV10": {"on_each_member's_sign": {"agree": 7, "disagree": 0}, "on_each_pair's_order": {"agree": 20, "disagree": 0, "too_close_to_tell": 1}, "mean_difference": -10.4, "mean_absolute_difference_as_percent_of_the_mean_size": 9.1, "mean_absolute_difference_in_changes_between_members_as_percent_of_their_mean_size": 7.0}}}, {"quantity": "the polarisation that reverses by the layered hexagonal structure, in μC/cm²", "methods_and_checks": ["DFT, from structures that the learned potential PET-MAD proposed. Each semilocal functional has its own relaxations, and any other method is a single point on those of r²SCAN+rVV10. A film is a bulk cell, strained from its own composition's stress-free wurtzite phase. The nearest checks against measurements follow, for r²SCAN+rVV10. The polarisation, against the remanent one of AlScN, AlBN, AlYN, AlGdN, GaScN and ZnMgO films: 7% off on 15 values (mark 10%); the changes are 37% off; 6 of 6 go the right way. This met our marks."], "members": [{"member": "Sc", "r²SCAN+rVV10": 139.0, "r²SCAN": 138.2, "PBEsol": 138.7, "LDA": 141.7}, {"member": "B", "r²SCAN+rVV10": 146.4, "r²SCAN": 145.4, "PBEsol": 146.1, "LDA": 149.4}, {"member": "Y", "r²SCAN+rVV10": 136.2, "r²SCAN": 135.4, "PBEsol": 135.9, "LDA": 138.8}, {"member": "Gd", "r²SCAN+rVV10": 136.0, "r²SCAN": 135.2, "PBEsol": 135.7, "LDA": 138.6}, {"member": "La", "r²SCAN+rVV10": 135.1, "r²SCAN": 134.2, "PBEsol": 134.6, "LDA": 137.6}, {"member": "Lu", "r²SCAN+rVV10": 137.5, "r²SCAN": 136.6, "PBEsol": 137.1, "LDA": 140.1}, {"member": "In", "r²SCAN+rVV10": 139.9, "r²SCAN": 139.0, "PBEsol": 139.5, "LDA": 142.6}], "agreement": {"margin": 0.3, "all methods": {"on_each_member's_sign": {"agree": 7, "disagree": 0}, "on_each_pair's_order": {"agree": 20, "disagree": 0, "too_close_to_tell": 1}}, "r²SCAN against r²SCAN+rVV10": {"on_each_member's_sign": {"agree": 7, "disagree": 0}, "on_each_pair's_order": {"agree": 20, "disagree": 0, "too_close_to_tell": 1}, "mean_difference": -0.871, "mean_absolute_difference_as_percent_of_the_mean_size": 0.6, "mean_absolute_difference_in_changes_between_members_as_percent_of_their_mean_size": 2.0}, "PBEsol against r²SCAN+rVV10": {"on_each_member's_sign": {"agree": 7, "disagree": 0}, "on_each_pair's_order": {"agree": 20, "disagree": 0, "too_close_to_tell": 1}, "mean_difference": -0.357, "mean_absolute_difference_as_percent_of_the_mean_size": 0.3, "mean_absolute_difference_in_changes_between_members_as_percent_of_their_mean_size": 2.0}, "LDA against r²SCAN+rVV10": {"on_each_member's_sign": {"agree": 7, "disagree": 0}, "on_each_pair's_order": {"agree": 20, "disagree": 0, "too_close_to_tell": 1}, "mean_difference": 2.67, "mean_absolute_difference_as_percent_of_the_mean_size": 1.9, "mean_absolute_difference_in_changes_between_members_as_percent_of_their_mean_size": 4.0}}}]}